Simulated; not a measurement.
{"material": "amorphous Ta₀.₈Si₀.₂O₁.₄₆N₀.₆₃ on GaN", "family": "amorphous insulators on GaN and silicon carbide", "design": {"channel": "GaN", "host": "Ta", "guest": "Si", "share": 0.2, "nitrogen": 0.3}, "what": "one periodic stack of amorphous Ta₀.₈Si₀.₂O₁.₄₆N₀.₆₃ and GaN(0001), with two interfaces", "formula": "Ga120Ta28H18N144O57Si7", "method": "Quenched from the melt with the learned potential PET-MAD, and partly relaxed in r²SCAN with the channel's inner planes held. The barriers use this stack's line-up, HSE06 edges for the channel, and dielectric-dependent PBE0 edges for the vibrating glass. The channel is two mirrored halves, whose backs are capped with hydrogen and face each other across a gap.", "check_against_measurements": {"summary": "Barriers for holes were compared with 18 photoemission values from three groups, mostly of simple oxides on GaN. A change of insulator within one group's values was 0.63 eV off, against 1.03 eV for predicting no change, but among the metal oxides alone it was hardly better than predicting no change. Barriers for electrons failed the same check (1.6 eV off, no better than no change), and oxynitrides, the interface's own dipole and the other properties are unchecked.", "properties": {"barrier for holes": {"bar": "missed, with an error in a change of 0.63 eV, where 0.5 was allowed and predicting no change gives 1.03", "least_change_taken_as_resolved": "0.65 eV"}}, "failed": {"barrier for electrons": "an error in a change of 1.63 eV, against a bar of 0.50 and 1.60 for predicting no change"}}, "known_limit": "Against 12 measured cases on GaN and SiC, ten of this method's conduction edges were within about 0.8 eV, as often high as low. MgO's was about 3 eV too low, and that of an oxide of Al and Ti 1.5 eV too high. So a change in the barrier for electrons between insulators was no better than predicting none.", "caveats": ["By our own rule, a cell is partly crystallised if its cations' strongest Bragg peak is over half a perfect crystal's. Glassy ones have 0.15 to 0.4 of it, and some lie between.", "The hybrid's gaps of these glasses can miss those of real films by about 2 eV either way. Silica's is 9.9 eV against a measured 8.9 (Afanas'ev and Stesmans, 2000), and MgO's barriers on GaN are 2.3 eV for holes and 0.1 for electrons, against a measured 1.2 and 2.8 (Supardan and colleagues, 2019)."], "against_photoemission": "This very pair wasn't compared. In the check's Ta₂O₅ on GaN, the insulator's conduction edge over the channel's valence edge is 0.78 eV above one group's measured value, and the barrier for holes is 0.44 eV above one group's measured value. Nitrogen moves the valence edge, and this design may miss by another amount.", "quench_ps": 13.8, "partly_crystallised": false, "strongest_bragg_peak_of_the_cations": 0.204, "barriers_ev": {"electrons": 0.842, "holes": 0.134}, "r2scan_gap_at_one_k_point_ev": 2.099, "largest_force_left_ev_angstrom": 0.057, "structure_from_learned_potential": {"lattice_angstrom": [[9.567, 5.524, 0.0], [-9.567, 5.524, 0.0], [0.0, 0.0, 46.333]], "sites_fractional": [["Ga", 0.9982, 0.4999, 0.6035], ["Ga", 0.1687, 0.8386, 0.6069], ["Ga", 0.9964, 0.9916, 0.6122], ["Ga", 0.1676, 0.3365, 0.6048], ["Ga", 0.3352, 0.6678, 0.6046], ["Ga", 0.3384, 0.1686, 0.6053], ["Ga", 0.4959, 0.4986, 0.6048], ["Ga", 0.6699, 0.836, 0.6027], ["Ga", 0.5013, 0.0006, 0.6058], ["Ga", 0.6645, 0.3269, 0.6023], ["Ga", 0.8291, 0.6633, 0.606], ["Ga", 0.8376, 0.1687, 0.606], ["N", 0.1665, 0.6695, 0.593], ["N", 0.3354, 0.0003, 0.5913], ["N", 0.1639, 0.1619, 0.595], ["N", 0.3327, 0.5014, 0.5896], ["N", 0.5018, 0.8353, 0.5909], ["N", 0.5018, 0.3357, 0.5906], ["N", 0.6653, 0.6656, 0.5916], ["N", 0.8406, 0.0025, 0.5927], ["N", 0.6689, 0.1621, 0.5908], ["N", 0.8313, 0.4996, 0.5912], ["N", 0.9972, 0.8305, 0.5931], ["N", 0.9999, 0.3351, 0.5902], ["Ga", 0.167, 0.6677, 0.5499], ["Ga", 0.3338, 0.9998, 0.5496], ["Ga", 0.1653, 0.1649, 0.5511], ["Ga", 0.3331, 0.5001, 0.5487], ["Ga", 0.5001, 0.8339, 0.5491], ["Ga", 0.4997, 0.3337, 0.549], ["Ga", 0.6663, 0.6659, 0.5494], ["Ga", 0.8361, 0.0014, 0.5502], ["Ga", 0.6671, 0.1651, 0.5491], ["Ga", 0.8332, 0.5006, 0.5491], ["Ga", 0.9997, 0.8338, 0.5506], ["Ga", 1.0, 0.3333, 0.549], ["N", 0.0, 0.5, 0.5357], ["N", 0.1667, 0.8333, 0.5357], ["N", 0.0, 0.0, 0.5357], ["N", 0.1667, 0.3333, 0.5357], ["N", 0.3333, 0.6667, 0.5357], ["N", 0.3333, 0.1667, 0.5357], ["N", 0.5, 0.5, 0.5357], ["N", 0.6667, 0.8333, 0.5357], ["N", 0.5, 0.0, 0.5357], ["N", 0.6667, 0.3333, 0.5357], ["N", 0.8333, 0.6667, 0.5357], ["N", 0.8333, 0.1667, 0.5357], ["Ga", 0.0, 0.5, 0.4935], ["Ga", 0.1667, 0.8333, 0.4935], ["Ga", 0.0, 0.0, 0.4935], ["Ga", 0.1667, 0.3333, 0.4935], ["Ga", 0.3333, 0.6667, 0.4935], ["Ga", 0.3333, 0.1667, 0.4935], ["Ga", 0.5, 0.5, 0.4935], ["Ga", 0.6667, 0.8333, 0.4935], ["Ga", 0.5, 0.0, 0.4935], ["Ga", 0.6667, 0.3333, 0.4935], ["Ga", 0.8333, 0.6667, 0.4935], ["Ga", 0.8333, 0.1667, 0.4935], ["N", 0.1667, 0.6667, 0.4796], ["N", 0.3333, 1.0, 0.4796], ["N", 0.1667, 0.1667, 0.4796], ["N", 0.3333, 0.5, 0.4796], ["N", 0.5, 0.8333, 0.4796], ["N", 0.5, 0.3333, 0.4796], ["N", 0.6667, 0.6667, 0.4796], ["N", 0.8333, 1.0, 0.4796], ["N", 0.6667, 0.1667, 0.4796], ["N", 0.8333, 0.5, 0.4796], ["N", 0.0, 0.8333, 0.4796], ["N", 1.0, 0.3333, 0.4796], ["Ga", 0.1667, 0.6667, 0.4374], ["Ga", 0.3333, 1.0, 0.4374], ["Ga", 0.1667, 0.1667, 0.4374], ["Ga", 0.3333, 0.5, 0.4374], ["Ga", 0.5, 0.8333, 0.4374], ["Ga", 0.5, 0.3333, 0.4374], ["Ga", 0.6667, 0.6667, 0.4374], ["Ga", 0.8333, 1.0, 0.4374], ["Ga", 0.6667, 0.1667, 0.4374], ["Ga", 0.8333, 0.5, 0.4374], ["Ga", 0.0, 0.8333, 0.4374], ["Ga", 1.0, 0.3333, 0.4374], ["N", 0.0, 0.5, 0.4236], ["N", 0.1667, 0.8333, 0.4236], ["N", 0.0, 0.0, 0.4236], ["N", 0.1667, 0.3333, 0.4236], ["N", 0.3333, 0.6667, 0.4236], ["N", 0.3333, 0.1667, 0.4236], ["N", 0.5, 0.5, 0.4236], ["N", 0.6667, 0.8333, 0.4236], ["N", 0.5, 0.0, 0.4236], ["N", 0.6667, 0.3333, 0.4236], ["N", 0.8333, 0.6667, 0.4236], ["N", 0.8333, 0.1667, 0.4236], ["Ga", 0.0, 0.5, 0.3813], ["Ga", 0.1667, 0.8333, 0.3813], ["Ga", 0.0, 0.0, 0.3813], ["Ga", 0.1667, 0.3333, 0.3813], ["Ga", 0.3333, 0.6667, 0.3813], ["Ga", 0.3333, 0.1667, 0.3813], ["Ga", 0.5, 0.5, 0.3813], ["Ga", 0.6667, 0.8333, 0.3813], ["Ga", 0.5, 0.0, 0.3813], ["Ga", 0.6667, 0.3333, 0.3813], ["Ga", 0.8333, 0.6667, 0.3813], ["Ga", 0.8333, 0.1667, 0.3813], ["N", 0.1667, 0.6667, 0.3675], ["N", 0.3333, 1.0, 0.3675], ["N", 0.1667, 0.1667, 0.3675], ["N", 0.3333, 0.5, 0.3675], ["N", 0.5, 0.8333, 0.3675], ["N", 0.5, 0.3333, 0.3675], ["N", 0.6667, 0.6667, 0.3675], ["N", 0.8333, 1.0, 0.3675], ["N", 0.6667, 0.1667, 0.3675], ["N", 0.8333, 0.5, 0.3675], ["N", 0.0, 0.8333, 0.3675], ["N", 1.0, 0.3333, 0.3675], ["H", 0.3333, 1.0, 0.3455], ["H", 0.1667, 0.1667, 0.3455], ["H", 0.3333, 0.5, 0.3455], ["H", 0.5, 0.8333, 0.3455], ["H", 0.6667, 0.6667, 0.3455], ["H", 0.6667, 0.1667, 0.3455], ["H", 0.8333, 0.5, 0.3455], ["H", 0.0, 0.8333, 0.3455], ["H", 1.0, 0.3333, 0.3455], ["Ga", 0.004, 0.5076, 0.0013], ["Ga", 0.172, 0.839, 0.0036], ["Ga", 0.0, 0.9988, 0.0021], ["Ga", 0.1655, 0.3295, 0.9977], ["Ga", 0.3348, 0.6697, 0.0001], ["Ga", 0.3373, 0.1674, 0.9992], ["Ga", 0.4981, 0.499, 0.9996], ["Ga", 0.6683, 0.8355, 0.002], ["Ga", 0.5104, 0.0094, 0.9949], ["Ga", 0.6672, 0.3386, 0.0032], ["Ga", 0.8349, 0.6686, 0.006], ["Ga", 0.8386, 0.1676, 0.9954], ["N", 0.1707, 0.6697, 0.0156], ["N", 0.3459, 0.0067, 0.013], ["N", 0.169, 0.1658, 0.0136], ["N", 0.33, 0.4995, 0.0127], ["N", 0.5019, 0.8402, 0.012], ["N", 0.4985, 0.3348, 0.0147], ["N", 0.6622, 0.665, 0.0149], ["N", 0.8346, 0.0046, 0.0142], ["N", 0.6737, 0.1708, 0.0116], ["N", 0.8364, 0.5015, 0.0163], ["N", 0.0037, 0.8364, 0.0161], ["N", 0.0013, 0.3352, 0.0115], ["Ga", 0.1672, 0.6665, 0.0569], ["Ga", 0.337, 0.0024, 0.0555], ["Ga", 0.1677, 0.1671, 0.0558], ["Ga", 0.3323, 0.4995, 0.0553], ["Ga", 0.4996, 0.8351, 0.0552], ["Ga", 0.4991, 0.3336, 0.0564], ["Ga", 0.6645, 0.6658, 0.0568], ["Ga", 0.8337, 0.0016, 0.0561], ["Ga", 0.6678, 0.1658, 0.0549], ["Ga", 0.8341, 0.4996, 0.0576], ["Ga", 0.0012, 0.8347, 0.0576], ["Ga", 1.0, 0.3326, 0.0548], ["N", 0.0, 0.5, 0.0699], ["N", 0.1667, 0.8333, 0.0699], ["N", 0.0, 0.0, 0.0699], ["N", 0.1667, 0.3333, 0.0699], ["N", 0.3333, 0.6667, 0.0699], ["N", 0.3333, 0.1667, 0.0699], ["N", 0.5, 0.5, 0.0699], ["N", 0.6667, 0.8333, 0.0699], ["N", 0.5, 0.0, 0.0699], ["N", 0.6667, 0.3333, 0.0699], ["N", 0.8333, 0.6667, 0.0699], ["N", 0.8333, 0.1667, 0.0699], ["Ga", 0.0, 0.5, 0.1121], ["Ga", 0.1667, 0.8333, 0.1121], ["Ga", 0.0, 0.0, 0.1121], ["Ga", 0.1667, 0.3333, 0.1121], ["Ga", 0.3333, 0.6667, 0.1121], ["Ga", 0.3333, 0.1667, 0.1121], ["Ga", 0.5, 0.5, 0.1121], ["Ga", 0.6667, 0.8333, 0.1121], ["Ga", 0.5, 0.0, 0.1121], ["Ga", 0.6667, 0.3333, 0.1121], ["Ga", 0.8333, 0.6667, 0.1121], ["Ga", 0.8333, 0.1667, 0.1121], ["N", 0.1667, 0.6667, 0.1259], ["N", 0.3333, 1.0, 0.1259], ["N", 0.1667, 0.1667, 0.1259], ["N", 0.3333, 0.5, 0.1259], ["N", 0.5, 0.8333, 0.1259], ["N", 0.5, 0.3333, 0.1259], ["N", 0.6667, 0.6667, 0.1259], ["N", 0.8333, 1.0, 0.1259], ["N", 0.6667, 0.1667, 0.1259], ["N", 0.8333, 0.5, 0.1259], ["N", 0.0, 0.8333, 0.1259], ["N", 1.0, 0.3333, 0.1259], ["Ga", 0.1667, 0.6667, 0.1682], ["Ga", 0.3333, 1.0, 0.1682], ["Ga", 0.1667, 0.1667, 0.1682], ["Ga", 0.3333, 0.5, 0.1682], ["Ga", 0.5, 0.8333, 0.1682], ["Ga", 0.5, 0.3333, 0.1682], ["Ga", 0.6667, 0.6667, 0.1682], ["Ga", 0.8333, 1.0, 0.1682], ["Ga", 0.6667, 0.1667, 0.1682], ["Ga", 0.8333, 0.5, 0.1682], ["Ga", 0.0, 0.8333, 0.1682], ["Ga", 1.0, 0.3333, 0.1682], ["N", 0.0, 0.5, 0.182], ["N", 0.1667, 0.8333, 0.182], ["N", 0.0, 0.0, 0.182], ["N", 0.1667, 0.3333, 0.182], ["N", 0.3333, 0.6667, 0.182], ["N", 0.3333, 0.1667, 0.182], ["N", 0.5, 0.5, 0.182], ["N", 0.6667, 0.8333, 0.182], ["N", 0.5, 0.0, 0.182], ["N", 0.6667, 0.3333, 0.182], ["N", 0.8333, 0.6667, 0.182], ["N", 0.8333, 0.1667, 0.182], ["Ga", 0.0, 0.5, 0.2242], ["Ga", 0.1667, 0.8333, 0.2242], ["Ga", 0.0, 0.0, 0.2242], ["Ga", 0.1667, 0.3333, 0.2242], ["Ga", 0.3333, 0.6667, 0.2242], ["Ga", 0.3333, 0.1667, 0.2242], ["Ga", 0.5, 0.5, 0.2242], ["Ga", 0.6667, 0.8333, 0.2242], ["Ga", 0.5, 0.0, 0.2242], ["Ga", 0.6667, 0.3333, 0.2242], ["Ga", 0.8333, 0.6667, 0.2242], ["Ga", 0.8333, 0.1667, 0.2242], ["N", 0.1667, 0.6667, 0.238], ["N", 0.3333, 1.0, 0.238], ["N", 0.1667, 0.1667, 0.238], ["N", 0.3333, 0.5, 0.238], ["N", 0.5, 0.8333, 0.238], ["N", 0.5, 0.3333, 0.238], ["N", 0.6667, 0.6667, 0.238], ["N", 0.8333, 1.0, 0.238], ["N", 0.6667, 0.1667, 0.238], ["N", 0.8333, 0.5, 0.238], ["N", 0.0, 0.8333, 0.238], ["N", 1.0, 0.3333, 0.238], ["H", 0.3333, 1.0, 0.26], ["H", 0.1667, 0.1667, 0.26], ["H", 0.3333, 0.5, 0.26], ["H", 0.5, 0.8333, 0.26], ["H", 0.6667, 0.6667, 0.26], ["H", 0.6667, 0.1667, 0.26], ["H", 0.8333, 0.5, 0.26], ["H", 0.0, 0.8333, 0.26], ["H", 1.0, 0.3333, 0.26], ["Ta", 0.5167, 0.8357, 0.6632], ["O", 0.0614, 0.5971, 0.7485], ["O", 0.4711, 0.324, 0.8017], ["O", 0.6123, 0.3439, 0.6884], ["Ta", 0.8132, 0.8082, 0.9423], ["O", 0.6094, 0.7348, 0.6905], ["O", 0.8502, 0.7537, 0.7063], ["Ta", 0.7585, 0.6839, 0.879], ["Ta", 0.482, 0.9151, 0.7901], ["O", 0.8329, 0.0263, 0.7205], ["O", 0.9311, 0.9371, 0.9119], ["O", 0.9867, 0.0207, 0.7623], ["O", 0.0214, 0.3785, 0.69], ["O", 0.4525, 0.4817, 0.6432], ["O", 0.4097, 0.5133, 0.8387], ["N", 0.2023, 0.5446, 0.7911], ["Ta", 0.5042, 0.1498, 0.6697], ["O", 0.1699, 0.8256, 0.9111], ["O", 0.08, 0.0376, 0.7076], ["O", 0.315, 0.6838, 0.9603], ["O", 0.7879, 0.2028, 0.8472], ["O", 0.9607, 0.4693, 0.6452], ["O", 0.397, 0.1793, 0.6426], ["N", 0.9695, 0.9335, 0.6537], ["O", 0.595, 0.5075, 0.8774], ["O", 0.0301, 0.257, 0.9003], ["Ta", 0.8244, 0.055, 0.8532], ["N", 0.6023, 0.6004, 0.7987], ["Ta", 0.3395, 0.1168, 0.8234], ["O", 0.6383, 0.2013, 0.8908], ["O", 0.8202, 0.6388, 0.9158], ["O", 0.8718, 0.3214, 0.7425], ["N", 0.1553, 0.2779, 0.9568], ["Ta", 0.7989, 0.7869, 0.6698], ["Ta", 0.1417, 0.9412, 0.6804], ["O", 0.7497, 0.9684, 0.8157], ["Ta", 0.6479, 0.985, 0.7282], ["O", 0.5663, 0.0544, 0.9538], ["Ta", 0.4642, 0.6373, 0.7215], ["N", 0.1931, 0.673, 0.8509], ["O", 0.8328, 0.6782, 0.9662], ["Si", 0.6243, 0.8532, 0.8893], ["N", 0.5176, 0.999, 0.6474], ["Si", 0.0412, 0.9352, 0.7812], ["N", 0.1863, 0.131, 0.905], ["N", 0.4408, 0.7764, 0.8211], ["O", 0.7504, 0.6277, 0.8386], ["Si", 0.2185, 0.6542, 0.7636], ["O", 0.268, 0.5871, 0.7362], ["O", 0.0116, 0.1152, 0.8533], ["Si", 0.0025, 0.0878, 0.7305], ["Si", 0.332, 0.5083, 0.6564], ["Ta", 0.1259, 0.9351, 0.8886], ["N", 0.715, 0.8265, 0.8597], ["Ta", 0.8282, 0.5022, 0.9425], ["O", 0.6335, 0.0511, 0.7641], ["Ta", 0.0699, 0.5116, 0.8727], ["O", 0.6811, 0.8276, 0.9624], ["N", 0.8594, 0.4977, 0.7038], ["N", 0.3217, 0.8259, 0.7687], ["N", 0.0041, 0.5607, 0.9613], ["N", 0.4929, 0.5049, 0.74], ["Si", 0.7227, 0.2936, 0.8629], ["O", 0.6823, 0.847, 0.6436], ["Ta", 0.1993, 0.2667, 0.8771], ["Ta", 0.7049, 0.1403, 0.9254], ["O", 0.6267, 0.3313, 0.8433], ["Ta", 0.5452, 0.4576, 0.835], ["O", 0.8737, 0.4426, 0.8691], ["O", 0.9688, 0.9707, 0.9624], ["O", 0.4796, 0.8554, 0.7025], ["O", 0.8192, 0.3465, 0.9252], ["N", 0.4506, 0.0219, 0.819], ["Ta", 0.9981, 0.1367, 0.932], ["O", 0.1867, 0.8504, 0.9645], ["N", 0.0891, 0.2615, 0.7355], ["O", 0.4561, 0.4718, 0.9603], ["O", 0.1482, 0.4127, 0.8548], ["O", 0.9077, 0.8445, 0.8036], ["N", 0.4727, 0.8469, 0.882], ["O", 0.3288, 0.4053, 0.9017], ["O", 0.563, 0.798, 0.7482], ["Ta", 0.9439, 0.6736, 0.731], ["N", 0.6357, 0.1319, 0.705], ["Ta", 0.5863, 0.4658, 0.7678], ["O", 0.657, 0.7462, 0.9099], ["Ta", 0.3285, 0.3165, 0.9394], ["O", 0.6782, 0.3036, 0.6419], ["N", 0.7929, 0.6299, 0.6482], ["Ta", 0.3679, 0.8664, 0.8522], ["O", 0.13, 0.5686, 0.9093], ["O", 0.9619, 0.7942, 0.8705], ["N", 0.1698, 0.3894, 0.6436], ["O", 0.8881, 0.2012, 0.6446], ["O", 0.3361, 0.0516, 0.6912], ["Si", 0.0109, 0.3501, 0.6558], ["Ta", 0.7132, 0.3111, 0.7239], ["O", 0.5879, 0.2984, 0.7522], ["Ta", 0.729, 0.778, 0.8168], ["N", 0.3671, 0.6761, 0.6454], ["Ta", 0.1759, 0.7037, 0.9428], ["O", 0.3332, 0.2598, 0.8503], ["O", 0.3413, 0.5169, 0.691], ["N", 0.8543, 0.1514, 0.9532], ["N", 0.2651, 0.9817, 0.8592], ["O", 0.6773, 0.3942, 0.965], ["N", 0.7456, 0.0265, 0.8966], ["N", 0.1897, 0.0312, 0.7999], ["O", 0.7774, 0.5696, 0.7548], ["Ta", 0.064, 0.4064, 0.729], ["O", 0.033, 0.8174, 0.759], ["Ta", 0.2882, 0.5832, 0.8263], ["Ta", 0.792, 0.4697, 0.6652], ["O", 0.1782, 0.876, 0.6456], ["O", 0.3578, 0.1856, 0.9593], ["O", 0.0923, 0.7828, 0.7016]]}, "structure_after_r2scan": {"lattice_angstrom": [[9.567, 5.524, 0.0], [-9.567, 5.524, 0.0], [0.0, 0.0, 46.333]], "sites_fractional": [["Ga", 0.9979, 0.4988, 0.6036], ["Ga", 0.1676, 0.8377, 0.6071], ["Ga", 0.9956, 0.9903, 0.6121], ["Ga", 0.167, 0.3358, 0.6048], ["Ga", 0.3348, 0.667, 0.6046], ["Ga", 0.3378, 0.1675, 0.6055], ["Ga", 0.4948, 0.4974, 0.605], ["Ga", 0.6691, 0.8351, 0.6029], ["Ga", 0.5009, 0.9997, 0.6061], ["Ga", 0.6641, 0.3262, 0.6027], ["Ga", 0.8285, 0.6621, 0.6062], ["Ga", 0.8371, 0.1675, 0.6058], ["N", 0.1659, 0.6687, 0.5931], ["N", 0.3348, 0.9993, 0.5915], ["N", 0.1638, 0.1614, 0.5949], ["N", 0.3322, 0.5006, 0.5896], ["N", 0.5016, 0.8347, 0.5909], ["N", 0.5015, 0.3348, 0.5908], ["N", 0.6646, 0.6647, 0.5918], ["N", 0.8397, 0.0015, 0.5927], ["N", 0.6686, 0.1618, 0.591], ["N", 0.8311, 0.4985, 0.5914], ["N", 0.9964, 0.8294, 0.5931], ["N", 0.9994, 0.3343, 0.5902], ["Ga", 0.1669, 0.6677, 0.55], ["Ga", 0.3338, 0.9997, 0.5498], ["Ga", 0.1653, 0.1648, 0.5511], ["Ga", 0.3331, 0.5001, 0.5488], ["Ga", 0.5001, 0.834, 0.5492], ["Ga", 0.4997, 0.3337, 0.5492], ["Ga", 0.6662, 0.6658, 0.5495], ["Ga", 0.836, 0.0012, 0.5502], ["Ga", 0.667, 0.165, 0.5493], ["Ga", 0.8332, 0.5005, 0.5492], ["Ga", 0.9996, 0.8336, 0.5507], ["Ga", 0.9999, 0.3333, 0.549], ["N", 0.0, 0.5, 0.5357], ["N", 0.1667, 0.8333, 0.5357], ["N", 0.0, 0.0, 0.5357], ["N", 0.1667, 0.3333, 0.5357], ["N", 0.3333, 0.6667, 0.5357], ["N", 0.3333, 0.1667, 0.5357], ["N", 0.5, 0.5, 0.5357], ["N", 0.6667, 0.8333, 0.5357], ["N", 0.5, 0.0, 0.5357], ["N", 0.6667, 0.3333, 0.5357], ["N", 0.8333, 0.6667, 0.5357], ["N", 0.8333, 0.1667, 0.5357], ["Ga", 0.0, 0.5, 0.4935], ["Ga", 0.1667, 0.8333, 0.4935], ["Ga", 0.0, 0.0, 0.4935], ["Ga", 0.1667, 0.3333, 0.4935], ["Ga", 0.3333, 0.6667, 0.4935], ["Ga", 0.3333, 0.1667, 0.4935], ["Ga", 0.5, 0.5, 0.4935], ["Ga", 0.6667, 0.8333, 0.4935], ["Ga", 0.5, 0.0, 0.4935], ["Ga", 0.6667, 0.3333, 0.4935], ["Ga", 0.8333, 0.6667, 0.4935], ["Ga", 0.8333, 0.1667, 0.4935], ["N", 0.1667, 0.6667, 0.4796], ["N", 0.3333, 1.0, 0.4796], ["N", 0.1667, 0.1667, 0.4796], ["N", 0.3333, 0.5, 0.4796], ["N", 0.5, 0.8333, 0.4796], ["N", 0.5, 0.3333, 0.4796], ["N", 0.6667, 0.6667, 0.4796], ["N", 0.8333, 1.0, 0.4796], ["N", 0.6667, 0.1667, 0.4796], ["N", 0.8333, 0.5, 0.4796], ["N", 0.0, 0.8333, 0.4796], ["N", 1.0, 0.3333, 0.4796], ["Ga", 0.1667, 0.6667, 0.4374], ["Ga", 0.3333, 1.0, 0.4374], ["Ga", 0.1667, 0.1667, 0.4374], ["Ga", 0.3333, 0.5, 0.4374], ["Ga", 0.5, 0.8333, 0.4374], ["Ga", 0.5, 0.3333, 0.4374], ["Ga", 0.6667, 0.6667, 0.4374], ["Ga", 0.8333, 1.0, 0.4374], ["Ga", 0.6667, 0.1667, 0.4374], ["Ga", 0.8333, 0.5, 0.4374], ["Ga", 0.0, 0.8333, 0.4374], ["Ga", 1.0, 0.3333, 0.4374], ["N", 0.0, 0.5, 0.4236], ["N", 0.1667, 0.8333, 0.4236], ["N", 0.0, 0.0, 0.4236], ["N", 0.1667, 0.3333, 0.4236], ["N", 0.3333, 0.6667, 0.4236], ["N", 0.3333, 0.1667, 0.4236], ["N", 0.5, 0.5, 0.4236], ["N", 0.6667, 0.8333, 0.4236], ["N", 0.5, 0.0, 0.4236], ["N", 0.6667, 0.3333, 0.4236], ["N", 0.8333, 0.6667, 0.4236], ["N", 0.8333, 0.1667, 0.4236], ["Ga", 0.0, 0.5, 0.3813], ["Ga", 0.1667, 0.8333, 0.3813], ["Ga", 0.0, 0.0, 0.3813], ["Ga", 0.1667, 0.3333, 0.3813], ["Ga", 0.3333, 0.6667, 0.3813], ["Ga", 0.3333, 0.1667, 0.3813], ["Ga", 0.5, 0.5, 0.3813], ["Ga", 0.6667, 0.8333, 0.3813], ["Ga", 0.5, 0.0, 0.3813], ["Ga", 0.6667, 0.3333, 0.3813], ["Ga", 0.8333, 0.6667, 0.3813], ["Ga", 0.8333, 0.1667, 0.3813], ["N", 0.1667, 0.6667, 0.3675], ["N", 0.3333, 1.0, 0.3675], ["N", 0.1667, 0.1667, 0.3675], ["N", 0.3333, 0.5, 0.3675], ["N", 0.5, 0.8333, 0.3675], ["N", 0.5, 0.3333, 0.3675], ["N", 0.6667, 0.6667, 0.3675], ["N", 0.8333, 1.0, 0.3675], ["N", 0.6667, 0.1667, 0.3675], ["N", 0.8333, 0.5, 0.3675], ["N", 0.0, 0.8333, 0.3675], ["N", 1.0, 0.3333, 0.3675], ["H", 0.3333, 1.0, 0.3455], ["H", 0.1667, 0.1667, 0.3455], ["H", 0.3333, 0.5, 0.3455], ["H", 0.5, 0.8333, 0.3455], ["H", 0.6667, 0.6667, 0.3455], ["H", 0.6667, 0.1667, 0.3455], ["H", 0.8333, 0.5, 0.3455], ["H", 0.0, 0.8333, 0.3455], ["H", 1.0, 0.3333, 0.3455], ["Ga", 0.0016, 0.5066, 0.0009], ["Ga", 0.1701, 0.8374, 0.0032], ["Ga", 0.9977, 0.9971, 0.0019], ["Ga", 0.1634, 0.3278, 0.9977], ["Ga", 0.3325, 0.6683, 0.9996], ["Ga", 0.3349, 0.1661, 0.9987], ["Ga", 0.4957, 0.4967, 0.999], ["Ga", 0.6664, 0.8339, 0.002], ["Ga", 0.5073, 0.0077, 0.9947], ["Ga", 0.6655, 0.3372, 0.003], ["Ga", 0.833, 0.6672, 0.0054], ["Ga", 0.8355, 0.1656, 0.9955], ["N", 0.1689, 0.6683, 0.0154], ["N", 0.3433, 0.0054, 0.0129], ["N", 0.1669, 0.1641, 0.0136], ["N", 0.3288, 0.4986, 0.0125], ["N", 0.4996, 0.8384, 0.012], ["N", 0.4969, 0.3334, 0.0145], ["N", 0.6603, 0.6631, 0.0148], ["N", 0.8326, 0.003, 0.0143], ["N", 0.6711, 0.1692, 0.0117], ["N", 0.8345, 0.5007, 0.0162], ["N", 0.0019, 0.8348, 0.0159], ["N", 0.9994, 0.3341, 0.0115], ["Ga", 0.167, 0.6664, 0.0567], ["Ga", 0.3367, 0.0023, 0.0554], ["Ga", 0.1675, 0.1668, 0.0556], ["Ga", 0.3322, 0.4995, 0.0551], ["Ga", 0.4991, 0.8348, 0.0551], ["Ga", 0.4988, 0.3334, 0.0562], ["Ga", 0.6643, 0.6655, 0.0566], ["Ga", 0.8335, 0.0014, 0.056], ["Ga", 0.6674, 0.1656, 0.0548], ["Ga", 0.834, 0.4996, 0.0574], ["Ga", 0.0009, 0.8344, 0.0573], ["Ga", 0.9997, 0.3326, 0.0548], ["N", 0.0, 0.5, 0.0699], ["N", 0.1667, 0.8333, 0.0699], ["N", 0.0, 0.0, 0.0699], ["N", 0.1667, 0.3333, 0.0699], ["N", 0.3333, 0.6667, 0.0699], ["N", 0.3333, 0.1667, 0.0699], ["N", 0.5, 0.5, 0.0699], ["N", 0.6667, 0.8333, 0.0699], ["N", 0.5, 0.0, 0.0699], ["N", 0.6667, 0.3333, 0.0699], ["N", 0.8333, 0.6667, 0.0699], ["N", 0.8333, 0.1667, 0.0699], ["Ga", 0.0, 0.5, 0.1121], ["Ga", 0.1667, 0.8333, 0.1121], ["Ga", 0.0, 0.0, 0.1121], ["Ga", 0.1667, 0.3333, 0.1121], ["Ga", 0.3333, 0.6667, 0.1121], ["Ga", 0.3333, 0.1667, 0.1121], ["Ga", 0.5, 0.5, 0.1121], ["Ga", 0.6667, 0.8333, 0.1121], ["Ga", 0.5, 0.0, 0.1121], ["Ga", 0.6667, 0.3333, 0.1121], ["Ga", 0.8333, 0.6667, 0.1121], ["Ga", 0.8333, 0.1667, 0.1121], ["N", 0.1667, 0.6667, 0.1259], ["N", 0.3333, 1.0, 0.1259], ["N", 0.1667, 0.1667, 0.1259], ["N", 0.3333, 0.5, 0.1259], ["N", 0.5, 0.8333, 0.1259], ["N", 0.5, 0.3333, 0.1259], ["N", 0.6667, 0.6667, 0.1259], ["N", 0.8333, 1.0, 0.1259], ["N", 0.6667, 0.1667, 0.1259], ["N", 0.8333, 0.5, 0.1259], ["N", 0.0, 0.8333, 0.1259], ["N", 1.0, 0.3333, 0.1259], ["Ga", 0.1667, 0.6667, 0.1682], ["Ga", 0.3333, 1.0, 0.1682], ["Ga", 0.1667, 0.1667, 0.1682], ["Ga", 0.3333, 0.5, 0.1682], ["Ga", 0.5, 0.8333, 0.1682], ["Ga", 0.5, 0.3333, 0.1682], ["Ga", 0.6667, 0.6667, 0.1682], ["Ga", 0.8333, 1.0, 0.1682], ["Ga", 0.6667, 0.1667, 0.1682], ["Ga", 0.8333, 0.5, 0.1682], ["Ga", 0.0, 0.8333, 0.1682], ["Ga", 1.0, 0.3333, 0.1682], ["N", 0.0, 0.5, 0.182], ["N", 0.1667, 0.8333, 0.182], ["N", 0.0, 0.0, 0.182], ["N", 0.1667, 0.3333, 0.182], ["N", 0.3333, 0.6667, 0.182], ["N", 0.3333, 0.1667, 0.182], ["N", 0.5, 0.5, 0.182], ["N", 0.6667, 0.8333, 0.182], ["N", 0.5, 0.0, 0.182], ["N", 0.6667, 0.3333, 0.182], ["N", 0.8333, 0.6667, 0.182], ["N", 0.8333, 0.1667, 0.182], ["Ga", 0.0, 0.5, 0.2242], ["Ga", 0.1667, 0.8333, 0.2242], ["Ga", 0.0, 0.0, 0.2242], ["Ga", 0.1667, 0.3333, 0.2242], ["Ga", 0.3333, 0.6667, 0.2242], ["Ga", 0.3333, 0.1667, 0.2242], ["Ga", 0.5, 0.5, 0.2242], ["Ga", 0.6667, 0.8333, 0.2242], ["Ga", 0.5, 0.0, 0.2242], ["Ga", 0.6667, 0.3333, 0.2242], ["Ga", 0.8333, 0.6667, 0.2242], ["Ga", 0.8333, 0.1667, 0.2242], ["N", 0.1667, 0.6667, 0.238], ["N", 0.3333, 1.0, 0.238], ["N", 0.1667, 0.1667, 0.238], ["N", 0.3333, 0.5, 0.238], ["N", 0.5, 0.8333, 0.238], ["N", 0.5, 0.3333, 0.238], ["N", 0.6667, 0.6667, 0.238], ["N", 0.8333, 1.0, 0.238], ["N", 0.6667, 0.1667, 0.238], ["N", 0.8333, 0.5, 0.238], ["N", 0.0, 0.8333, 0.238], ["N", 1.0, 0.3333, 0.238], ["H", 0.3333, 1.0, 0.26], ["H", 0.1667, 0.1667, 0.26], ["H", 0.3333, 0.5, 0.26], ["H", 0.5, 0.8333, 0.26], ["H", 0.6667, 0.6667, 0.26], ["H", 0.6667, 0.1667, 0.26], ["H", 0.8333, 0.5, 0.26], ["H", 0.0, 0.8333, 0.26], ["H", 1.0, 0.3333, 0.26], ["Ta", 0.5139, 0.8331, 0.6636], ["O", 0.058, 0.5957, 0.7478], ["O", 0.4613, 0.3205, 0.8015], ["O", 0.6106, 0.34, 0.6892], ["Ta", 0.8064, 0.8036, 0.942], ["O", 0.6062, 0.7341, 0.6905], ["O", 0.8487, 0.7543, 0.7064], ["Ta", 0.747, 0.6788, 0.8788], ["Ta", 0.4768, 0.9113, 0.7909], ["O", 0.8299, 0.0231, 0.7206], ["O", 0.9213, 0.935, 0.9119], ["O", 0.9826, 0.0169, 0.7623], ["O", 0.0145, 0.3705, 0.6901], ["O", 0.4495, 0.4788, 0.6432], ["O", 0.3964, 0.5049, 0.8376], ["N", 0.1889, 0.5372, 0.7906], ["Ta", 0.5015, 0.1477, 0.67], ["O", 0.1604, 0.8238, 0.9111], ["O", 0.0758, 0.0337, 0.7076], ["O", 0.3089, 0.6775, 0.9599], ["O", 0.7681, 0.1944, 0.8474], ["O", 0.9586, 0.4666, 0.6451], ["O", 0.3918, 0.1748, 0.6431], ["N", 0.9673, 0.9316, 0.6535], ["O", 0.5838, 0.5013, 0.8768], ["O", 0.0189, 0.251, 0.9013], ["Ta", 0.8064, 0.0474, 0.8524], ["N", 0.5952, 0.5957, 0.7979], ["Ta", 0.3322, 0.1144, 0.8236], ["O", 0.6247, 0.1998, 0.8919], ["O", 0.8071, 0.6313, 0.9155], ["O", 0.8679, 0.3179, 0.7427], ["N", 0.1506, 0.276, 0.9571], ["Ta", 0.7968, 0.786, 0.6698], ["Ta", 0.14, 0.9387, 0.6807], ["O", 0.7307, 0.9582, 0.8147], ["Ta", 0.6431, 0.9787, 0.7285], ["O", 0.558, 0.0483, 0.9538], ["Ta", 0.459, 0.633, 0.7214], ["N", 0.1764, 0.666, 0.8501], ["O", 0.8297, 0.6749, 0.9657], ["Si", 0.6103, 0.8453, 0.889], ["N", 0.5163, 0.997, 0.6476], ["Si", 0.0348, 0.9302, 0.7814], ["N", 0.1797, 0.1295, 0.9055], ["N", 0.4247, 0.7678, 0.8216], ["O", 0.74, 0.6235, 0.8384], ["Si", 0.2132, 0.6511, 0.7635], ["O", 0.2653, 0.5828, 0.7367], ["O", 0.9937, 0.111, 0.8538], ["Si", 0.9986, 0.0844, 0.7306], ["Si", 0.3291, 0.506, 0.6563], ["Ta", 0.1161, 0.9317, 0.8886], ["N", 0.7018, 0.821, 0.8592], ["Ta", 0.8239, 0.4977, 0.9417], ["O", 0.6281, 0.0449, 0.7641], ["Ta", 0.0518, 0.5057, 0.8717], ["O", 0.6756, 0.8225, 0.9626], ["N", 0.8564, 0.4949, 0.704], ["N", 0.3201, 0.8217, 0.7688], ["N", 0.9996, 0.5562, 0.9611], ["N", 0.4878, 0.499, 0.7391], ["Si", 0.705, 0.2871, 0.863], ["O", 0.6799, 0.8446, 0.6436], ["Ta", 0.1864, 0.2634, 0.8773], ["Ta", 0.6945, 0.1352, 0.925], ["O", 0.6033, 0.3165, 0.8432], ["Ta", 0.536, 0.4557, 0.8343], ["O", 0.8544, 0.4379, 0.8681], ["O", 0.9619, 0.9663, 0.9626], ["O", 0.4733, 0.8498, 0.7028], ["O", 0.8153, 0.3416, 0.9246], ["N", 0.4401, 0.0148, 0.8197], ["Ta", 0.9907, 0.1336, 0.9329], ["O", 0.1824, 0.8447, 0.9643], ["N", 0.0854, 0.2584, 0.7356], ["O", 0.4514, 0.4651, 0.9598], ["O", 0.1338, 0.408, 0.8549], ["O", 0.9023, 0.8434, 0.8041], ["N", 0.4555, 0.8342, 0.8821], ["O", 0.3133, 0.4029, 0.9019], ["O", 0.5599, 0.7913, 0.7481], ["Ta", 0.9405, 0.6714, 0.7306], ["N", 0.6312, 0.1267, 0.7053], ["Ta", 0.5804, 0.459, 0.7671], ["O", 0.6481, 0.7425, 0.9097], ["Ta", 0.3205, 0.3111, 0.9387], ["O", 0.6733, 0.3022, 0.6423], ["N", 0.7922, 0.6287, 0.6483], ["Ta", 0.3531, 0.8578, 0.8522], ["O", 0.11, 0.5651, 0.9083], ["O", 0.9501, 0.7888, 0.8708], ["N", 0.1669, 0.3873, 0.6436], ["O", 0.8845, 0.1985, 0.6445], ["O", 0.3335, 0.0488, 0.6917], ["Si", 0.0077, 0.3468, 0.6558], ["Ta", 0.7086, 0.3067, 0.7243], ["O", 0.5821, 0.2916, 0.7527], ["Ta", 0.7207, 0.7726, 0.8161], ["N", 0.3668, 0.674, 0.6452], ["Ta", 0.1712, 0.6992, 0.9422], ["O", 0.312, 0.2511, 0.85], ["O", 0.3361, 0.514, 0.6909], ["N", 0.8464, 0.1477, 0.9536], ["N", 0.2558, 0.9776, 0.8595], ["O", 0.6759, 0.3892, 0.9648], ["N", 0.7279, 0.02, 0.8958], ["N", 0.1845, 0.0268, 0.7997], ["O", 0.7702, 0.5645, 0.7541], ["Ta", 0.0593, 0.4023, 0.7291], ["O", 0.0264, 0.8112, 0.7596], ["Ta", 0.2736, 0.5749, 0.8259], ["Ta", 0.7911, 0.4683, 0.6653], ["O", 0.1753, 0.872, 0.6459], ["O", 0.3505, 0.1803, 0.959], ["O", 0.0919, 0.7803, 0.7019]]}, "definitions": "The barrier for holes is the channel's valence edge less the insulator's, and that for electrons is the insulator's conduction edge less the channel's. By our own rule, the glass's valence edge passes over one filled level for every 20 anions, which in oxides usually puts it 0.2 to 0.7 eV under the highest, and with nitrogen can put it further. Its conduction edge passes over up to as many empty levels that are spread over fewer than ten atoms.", "run_times": ["r²SCAN and HSE06 on the channel's crystal (4 atoms): 11 s on 16 vCPUs (Intel Xeon).", "melt, quench and vibrations of the glass with PET-MAD, 6 runs (108 atoms): 2,252 to 3,412 s each on 4 vCPUs (AMD EPYC).", "r²SCAN relaxation of the glass in the DFT code, 6 runs (108 atoms): 176 to 829 s each on 16 vCPUs (AMD EPYC, Intel Xeon).", "levels of the glass in the DFT code, once with HSE06 and twice with dielectric-dependent PBE0, 6 runs (108 atoms): 204 to 554 s each on 16 vCPUs (AMD EPYC, Intel Xeon).", "melt and quench of the insulator on the channel with PET-MAD, 10 runs (284 atoms): 505 to 2,742 s each on 16 vCPUs (AMD EPYC, Intel Xeon).", "r²SCAN relaxation of the stack in the DFT code, 10 runs (374 atoms): 469 to 1,177 s each on 16 vCPUs (Intel Xeon)."]}